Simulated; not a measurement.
{"series": "Capture at the levels of Ge_Hf in Hf₀.₅Zr₀.₅O₂ in hafnia's polar orthorhombic form, with Hf and Zr in alternate (001) planes", "what_changes": "the charge", "about": "These values are gathered from the members' own records, and the series may have further members that aren't given here. A pair of members is compared in the methods that have both. The methods disagree on it if two put it in opposite orders, each by more than any stated margin, and it's otherwise too close to tell if one is within that margin. Signs are counted likewise. A percentage is null where the mean size is within the margin. Agreement between methods doesn't show that they're right.", "quantities": [{"quantity": "the level above the valence band, in eV", "methods_and_checks": ["DFT, in supercells of 120 to 224 sites, with the screened hybrid HSE06, r²SCAN with 1/ε∞ of exact exchange (DD-r²SCAN), the middle-range hybrid HISS and plain r²SCAN. Each has its own band edges and its own curves, along the line between the two charges' minima. A small v is a vacancy. HSE06's levels passed their lab check, missing 55 measured ones, mostly in Si, Ge and GaN, by 0.13 eV on average (10% of the gap), while HISS's and r²SCAN's failed it. HSE06's differences within a host missed by 0.14 eV, nearly their own mean size, its only three in oxides were about 0.4 eV too shallow, and no gate oxide or silicon nitride was checked."], "members": [{"member": "(+1/0)", "note": "Its own record has further notes.", "HSE06": 0.68, "DD-r²SCAN": 1.09, "HISS": 1.19, "r²SCAN": 0.05}, {"member": "(0/-1)", "note": "-1 is never the stable charge. Its own record has further notes.", "HSE06": 4.18, "DD-r²SCAN": 4.56, "HISS": 4.85, "r²SCAN": 3.33}, {"member": "(-1/-2)", "note": "-1 is never the stable charge.", "HSE06": 3.6, "DD-r²SCAN": 4.1, "HISS": 4.28, "r²SCAN": 2.91}], "agreement": {"margin": 0.03, "all methods": {"on_each_member's_sign": {"agree": 3, "disagree": 0}, "on_each_pair's_order": {"agree": 3, "disagree": 0}}, "DD-r²SCAN against HSE06": {"on_each_member's_sign": {"agree": 3, "disagree": 0}, "on_each_pair's_order": {"agree": 3, "disagree": 0}, "mean_difference": 0.43, "mean_absolute_difference_as_percent_of_the_mean_size": 15.2, "mean_absolute_difference_in_changes_between_members_as_percent_of_their_mean_size": 3.4}, "HISS against HSE06": {"on_each_member's_sign": {"agree": 3, "disagree": 0}, "on_each_pair's_order": {"agree": 3, "disagree": 0}, "mean_difference": 0.62, "mean_absolute_difference_as_percent_of_the_mean_size": 22.0, "mean_absolute_difference_in_changes_between_members_as_percent_of_their_mean_size": 4.9}, "r²SCAN against HSE06": {"on_each_member's_sign": {"agree": 3, "disagree": 0}, "on_each_pair's_order": {"agree": 3, "disagree": 0}, "mean_difference": -0.723, "mean_absolute_difference_as_percent_of_the_mean_size": 25.7, "mean_absolute_difference_in_changes_between_members_as_percent_of_their_mean_size": 6.3}}}, {"quantity": "the mean of the two charges' relaxation energies, in eV", "methods_and_checks": ["DFT, in supercells of 120 to 224 sites, with the screened hybrid HSE06, r²SCAN with 1/ε∞ of exact exchange (DD-r²SCAN), the middle-range hybrid HISS and plain r²SCAN. Each has its own band edges and its own curves, along the line between the two charges' minima. A small v is a vacancy. These missed their lab check: 20 in HSE06, mostly in GaN, were too large by 0.17 eV on average (53% of their mean), as an offset and not a factor, though changes within a host were good to 28%."], "members": [{"member": "(+1/0)", "note": "Its own record has further notes. HSE06's, DD-r²SCAN's and r²SCAN's rest on an extended curve.", "HSE06": 1.36, "DD-r²SCAN": 1.42, "HISS": 1.55}, {"member": "(0/-1)", "note": "-1 is never the stable charge. Its own record has further notes. HSE06's, DD-r²SCAN's, HISS's and r²SCAN's rest on an extended curve.", "HSE06": 1.83, "DD-r²SCAN": 1.99, "HISS": 2.15, "r²SCAN": 1.67}, {"member": "(-1/-2)", "note": "-1 is never the stable charge.", "HSE06": 1.27, "DD-r²SCAN": 1.3, "HISS": 1.4, "r²SCAN": 1.15}]}, {"quantity": "the classical barrier to capturing an electron, in eV, where the level is in the gap and the curves give one under 2.5", "methods_and_checks": ["DFT, in supercells of 120 to 224 sites, with the screened hybrid HSE06, r²SCAN with 1/ε∞ of exact exchange (DD-r²SCAN), the middle-range hybrid HISS and plain r²SCAN. Each has its own band edges and its own curves, along the line between the two charges' minima. A small v is a vacancy. These missed their lab check: half of 16 in HSE06 were 0.12 to 2.3 eV where the measured activation energy is under 0.09, so a high one doesn't show that the real capture is slow."], "members": [{"member": "(+1/0)", "note": "Its own record has further notes."}, {"member": "(0/-1)", "note": "-1 is never the stable charge. Its own record has further notes. HSE06's, DD-r²SCAN's, HISS's and r²SCAN's rest on an extended curve.", "HSE06": 0.04, "DD-r²SCAN": 0.01, "HISS": 0.06, "r²SCAN": 0.08}, {"member": "(-1/-2)", "note": "-1 is never the stable charge.", "r²SCAN": 0.05}]}, {"quantity": "the classical barrier to capturing a hole, in eV, where the level is in the gap and the curves give one under 2.5", "methods_and_checks": ["DFT, in supercells of 120 to 224 sites, with the screened hybrid HSE06, r²SCAN with 1/ε∞ of exact exchange (DD-r²SCAN), the middle-range hybrid HISS and plain r²SCAN. Each has its own band edges and its own curves, along the line between the two charges' minima. A small v is a vacancy. These missed their lab check: half of 16 in HSE06 were 0.12 to 2.3 eV where the measured activation energy is under 0.09, so a high one doesn't show that the real capture is slow."], "members": [{"member": "(+1/0)", "note": "Its own record has further notes. HSE06's, DD-r²SCAN's, HISS's and r²SCAN's rest on an extended curve.", "HSE06": 0.07, "DD-r²SCAN": 0.01, "HISS": 0.03}, {"member": "(0/-1)", "note": "-1 is never the stable charge. Its own record has further notes."}, {"member": "(-1/-2)", "note": "-1 is never the stable charge."}]}]}